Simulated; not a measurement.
{"formula": "Tl2PuBr6", "space_group": "P-31m", "property": "refractive index and optical absorption", "method": {"name": "r²SCAN+rVV10 by independent particles, moved to HSE06's gap, without excitons, local fields, phonons or spin–orbit coupling", "program": "dft", "known_error": "We have no test on magnets, and in our tests on 54 other crystals with direct gaps over 1.2 eV, it missed the refractive index measured below the gap by 3% on average."}, "notes": ["Spin–orbit coupling, which is left out, splits a partly filled f shell, and may change the gap and this spectrum markedly.", "The onsets share the error of HSE06's gap. We have no test on such magnets, and in our tests on four magnetic dioxides of actinides HSE06 missed the measured gap by 0.3 eV on average.", "The remaining notes are on the crystal's structure and ground state.", "A partly filled 5f shell has several states in r²SCAN, and a calculation can end in one that is up to 0.1 eV per atom above the lowest, with another gap and another ranking of the magnetic orders.", "r²SCAN puts the filled 5f levels of plutonium too high and the empty ones too low, so the real gap may be much wider than r²SCAN's, as it was by 1.5 to 2 eV in our tests of three dioxides.", "r²SCAN+rVV10 can choose the wrong magnetic order, or give one to a crystal that really has none."], "caution": "Some of these results are doubtful; see the notes after them.", "values": {"refractive_index_at_long_wavelengths": 2.02, "electronic_permittivity": 4.1, "refractive_index_at_589_nm": 2.26, "refractive_index_at_589_nm_by_polarisation": {"across c": 2.38, "along c": 1.99}, "birefringence_at_long_wavelengths": 0.088, "birefringence_at_589_nm": 0.408, "abbe_number": null, "onset_of_direct_absorption_at_1_per_μm_eV": 1.86, "onset_above_band_gap_eV": 0.49, "onset_of_direct_absorption_at_10_per_μm_eV": 2.86, "direct_absorption_at_589_nm_per_μm": 4.6, "efficiency_of_an_ideal_solar_cell_0.5_μm_thick_by_direct_absorption_percent": 18.2}, "structure": {"cell": {"a": 7.903, "c": 6.373}, "sites": [["Tl", "2c", "1/3", "2/3", 0], ["Pu", "1a", 0, 0, 0], ["Br", "6k", 0.2842, 0, 0.2534]], "relaxed_in": "r²SCAN+rVV10", "starting_structure": "a calculated one, made by putting other elements into a structure from the Materials Project or the Crystallography Open Database and relaxing it with the learned potential PET-OMat"}, "ground_state": {"method": "r²SCAN+rVV10", "program": "dft", "energy_above_hull_meV_per_atom": 54, "magnetic_order": "antiferromagnetic", "kind_of_order_is_decided_in_this_method": false}, "notes_on_the_results": {"notes": ["Every transition is moved up by 0.78 eV, which makes the least direct gap 1.36 eV, as in HSE06. That is also its band gap.", "The transition across r²SCAN+rVV10's least direct gap is forbidden or nearly so: its Kane energy 2|p|²/m is under 0.01 eV. No transition at that point up to 3.0 eV higher has a mean Kane energy of 1 eV.", "Direct absorption that is under 1 per μm, but can still matter in a thick piece, begins at the least direct gap of 1.36 eV.", "Some polarisation reaches 1 per μm at 1.84 eV, and at 1.95 eV all of them do, a spread of 0.11 eV. By axis, it is first reached at 1.92 eV across c and 1.84 eV along c.", "Up to 8 eV, the mean ε₂, smoothed by 0.1 eV, has peaks of 1.2 at 2.3 eV, 1.0 at 2.9 eV, 1.8 at 4.8 eV and 6.1 at 7.1 eV.", "Light of 589 nm lies above the direct gap, so the index there is the real part of a complex one, which we haven't tested and which can change fast with the wavelength. The mean index doesn't rise from 656 nm to 486, where it is 2.26 and 2.04, so it has no Abbe number.", "Sunlight (AM1.5G) offers 34.2 mA/cm² above the band gap of 1.36 eV, of which a film 500 nm thick on a mirror, with no reflection at its front, absorbs 18.8. With only the radiative loss of a perfect absorber with that gap, a film's efficiency would be 18.2%. That is as uncertain as the absorption near the edge.", "The shift exceeds the gap that it corrects, so the strength of the absorption near the edge is uncertain. Where that absorption is strong, the index is uncertain too, even at long wavelengths. In a magnet one shift for all transitions is crude, and those within an ion's own shell, which colour many such crystals, are missing. Local fields would lower the index and the absorption most for light polarised perpendicular to its layers. In our tests on four layered semiconductors, that index less the one within the layers was 0.2 to 0.6 too high, so a large birefringence may be half the real one, and a small one many times too small or of the wrong sign. With Tl and Pu, spin–orbit coupling could lower the edge by anything from almost nothing to about 1.2 eV, and no value from this spectrum is corrected for that. If p, d or f levels of Tl and Pu form a band edge, spin–orbit coupling mixes them, which can brighten a weak or forbidden transition, though not one that parity forbids, and can shrink the spread between polarisations. r²SCAN+rVV10 misplaces the f levels of Pu, so the transitions from or to them are unreliable.", "The order of its spins splits polarisations that the given structure makes alike, so the spread of the onsets is unsure, and the birefringence may owe something to that order.", "The remaining notes are on the crystal's structure and ground state.", "The crystal lies 54 meV per atom above another structure of this formula, one from Alexandria in space group P2_1/c.", "The ground state's moments on plutonium are the spins alone, without the orbital moments that spin–orbit coupling brings. The real moments on plutonium, and their order, may be quite different, or they may vanish.", "The magnetic order is undecided, since the lowest states are too close to rank with confidence.", "The gap depends on the order: in r²SCAN+rVV10 and on the same k-points, another state, with a net moment of 4.0 μB per formula unit, has a gap that is 0.12 eV narrower."]}, "run_times": {"this_property": ["HSE06 single point with band energies, 2 runs (18 atoms, 12 k-points, bands at 7 k-points, spin-polarised): 16 to 24 min each on 32 vCPUs (AMD EPYC).", "PBEsol+U single point, 3 runs (18 atoms, 4 k-points, spin-polarised): 16 s to 4.9 min each on 4 vCPUs (Intel Xeon), summing to 6.2 min.", "PBEsol+U search for the lowest filling of the orbitals (18 atoms, 4 k-points, spin-polarised, light settings): 3.7 min on 4 vCPUs (AMD EPYC 9R45).", "r²SCAN+rVV10 single point with independent-particle optics, 2 runs (18 atoms, 96 k-points, spin-polarised): 83 s (1 k-point for the optics, 56 empty bands) and 37 min (140 empty bands, k·p interpolation between the k-points) on 16 vCPUs (AMD EPYC).", "Together these used 32 vCPU-hours."]}}